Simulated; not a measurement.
{"formula": "La4CoBi", "space_group": "C2/c", "property": "plasma frequency and Fermi velocity", "method": {"name": "r²SCAN", "program": "The DFT code and BoltzTraP2 26.3.1", "known_error": "In our tests on 28 metals, its plasma frequencies missed the measured ones by 13% in the median and were mostly too high, most of all in the magnets Fe and FeSn, at 1.7 and 2.6 times the measured."}, "notes": ["BoltzTraP2 interpolated the bands from 10341 irreducible k-points. The sums over the Fermi surface are at 300 K, without spin–orbit coupling. The plasma frequency is Drude's, unscreened. All electrons are taken to have one mean free path λ, which isn't calculated. Correlations that make electrons heavier are left out.", "The remaining notes are on the crystal's structure and ground state.", "r²SCAN puts the magnetic metals Cr, Fe and Co too low in energy beside many of their compounds, so one that has been made can seem unstable, most of all where that element is among its competing phases."], "values": {"plasma_frequency_eV": 1.95, "rms_fermi_velocity_1e5_m_per_s": 2.55, "resistivity_times_mean_free_path_1e-16_ohm_m2": 35.2, "lowest_plasma_frequency_eV": 1.42, "highest_plasma_frequency_eV": 2.39, "resistivity_times_mean_free_path_along_best_axis_1e-16_ohm_m2": 26.0, "resistivity_times_mean_free_path_along_worst_axis_1e-16_ohm_m2": 60.6}, "structure": {"cell": {"a": 15.307, "b": 6.186, "c": 8.322, "beta": 106.36}, "sites": [["La", "8f", 0.0871, 0.1463, 0.9379], ["La", "8f", 0.1813, 0.3879, 0.6452], ["Co", "4c", 0.25, 0.25, 0], ["Bi", "4e", 0, 0.3509, 0.25]], "relaxed_in": "r²SCAN", "starting_structure": "a calculated one from the Alexandria database"}, "ground_state": {"method": "r²SCAN", "program": "dft", "energy_above_hull_meV_per_atom": 96, "magnetic_order": "none"}, "notes_on_the_results": {"notes": ["The plasma frequency is 2.39 eV at 7° from a, 1.92 along b and 1.42 at 7° from the normal to the ab plane, with a root mean square of 1.95. On their own k-mesh, these sums have 0.70 states per eV and atom at the Fermi level.", "The resistivity times λ is 26.0 × 10⁻¹⁶ Ω m² at 11° from a, 33.0 along b and 60.6 at 11° from the normal to the ab plane, with a harmonic mean of 35.2."]}, "run_times": {"this_property": ["r²SCAN single point with band energies, 20 runs (12 atoms, 135 k-points): from 23 s (bands at 320 k-points) to 2.9 min (bands at 1,293 k-points) on 16 vCPUs, summing to 26 min.", "BoltzTraP2, band interpolation and Boltzmann transport, 4 runs (12 atoms): from 2 s (7 bands, 70 irreducible k-points) to 8 s (8 bands, 1,257 irreducible k-points) on 4 vCPUs (AMD EPYC), summing to 16 s.", "BoltzTraP2, band interpolation and Boltzmann transport, 2 runs (12 atoms, 8 bands): 35 s (3,798 irreducible k-points) and 5.4 min (10,341 irreducible k-points) on 32 vCPUs.", "Together these used 10 vCPU-hours."]}}